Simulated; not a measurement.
{"formula": "CaMg2Ni9", "space_group": "R-3m", "property": "phonon-limited electrical resistivity", "method": {"name": "An attempt at harmonic phonons and their coupling to each spin's electrons by linear response in PBEsol, without spin–orbit coupling, and then at the Boltzmann equation with the spins held as they came out, whose result our own script scales to the converged plasma energies", "program": "dft"}, "notes": ["Magnons and disorder of the spins are left out. They add to the resistivity and mix the two spins' currents, the more so the nearer the ordering temperature is, which isn't calculated here.", "These numbers are for spins that are held in order, which can itself make directions differ. If the real crystal orders only below 300 K, or not at all, then at 300 K its current isn't polarised, and any disordered moments may scatter more than the phonons do.", "It's in PBEsol since we don't run r²SCAN's linear response on magnets.", "The remaining notes are on the crystal's structure and ground state.", "r²SCAN can give a metal moments that are too large, or that the real one lacks, and can choose the wrong order."], "caution": "Some of these results are doubtful; see the notes after them.", "values": {"resistivity_300K_microohm_cm": null}, "structure": {"cell": {"a": 4.821, "c": 23.338}, "sites": [["Ca", "3a", 0, 0, 0], ["Mg", "6c", 0, 0, 0.1434], ["Ni", "3b", 0, 0, 0.5], ["Ni", "6c", 0, 0, 0.3336], ["Ni", "18h", 0.1654, 0.8346, 0.2491]], "relaxed_in": "r²SCAN", "starting_structure": "a calculated one from the Materials Project"}, "ground_state": {"method": "r²SCAN", "program": "dft", "energy_above_hull_meV_per_atom": 0, "magnetic_order": "ferromagnetic"}, "notes_on_the_results": {"notes": ["No value is given. PBEsol loses or turns 55% of its moments, so the response would be of another state than the ground state's. Either state may be the real one.", "Its moments change by 79% with the smearing and k-points of the linear response, so they are too fragile for it. The run's numbers follow all the same. They may be far off.", "The DFT code relaxed the crystal again in PBEsol, starting from the ground state's magnetic order, where its volume is 1.6% smaller. The moments within its atoms' spheres are 55% below the ground state's, and its net moment is 1.82 μB per formula unit, against the ground state's 3.86. Linear response gave its harmonic phonons and their coupling to each spin's electrons, on a mesh that stands for a supercell 14 Å wide.", "With the spins held as they came out, the Boltzmann equation gives a perfect crystal 32.6 μΩ cm from phonons at 300 K, as the inverse of its mean conductivity. It is 26.5 in the plane of a and b, and 60.4 along c. The mean free path, weighted by the current, is 4.39 nm.", "Carriers, in PBEsol: those of the majority spin have a plasma energy of 2.16 eV and 0.57 states per eV per atom, with λ = 0.25 and λ_tr = 0.27. Those of the minority have a plasma energy of 2.11 eV and 0.56 states per eV per atom, with λ = 0.26 and λ_tr = 0.28. λ_tr counts each collision by how much it turns the current.", "By Ziman's formula, each spin's conductivity goes as its plasma energy squared over λ_tr. If only phonons scatter, and no collision flips a spin, the current's spin polarisation is then +3%.", "By Drude's formula, the resistivity is scaled from the plasma energies on the Fermi surface's mesh to the converged ones. On half as many points along each axis of that mesh, it differs by up to 2%. For any spin that carries much of the current, the full mesh's density of states is within 3% of the converged one. The phonons' own mesh wasn't refined. At q = (0, 0, 1.5) and q = (0.5, 0, 0.5) in the reciprocal axes of the cell that is given, where a distortion would double the primitive cell, the phonons are merely interpolated, so an instability there could be missed."], "on_the_method": {"known_error": "It leaves out magnons and disorder of the spins, and in our tests it gave 0.24 to 0.79 times the measured resistivities of seven magnets that are ordered at 300 K, and Fe's current a polarisation of 21%, against 77% measured in a film (arXiv:2412.20531). Those runs had passed the checks that this one failed."}}, "run_times": {"this_property": ["PBEsol single point (12 atoms, 64 k-points, spin-polarised): 8 s on 4 vCPUs (Intel Xeon).", "PBEsol single point (12 atoms, 784 k-points, spin-polarised): 14 s on 16 vCPUs (AMD EPYC).", "PBEsol relaxation (12 atoms, 256 k-points, spin-polarised, 5 steps): 18 s on 16 vCPUs (AMD EPYC).", "PBEsol DFPT electron–phonon coupling with its ground state and Boltzmann resistivity (12 atoms, 128 k-points, 16-point q-mesh, 3,456-point fine k- and q-mesh, spin-polarised): 94 min on 60 vCPUs (Intel Xeon).", "Together these used 95 vCPU-hours."]}}